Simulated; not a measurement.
{"formula": "Cs3Bi2I6Cl3", "space_group": "P-3m1", "property": "relaxed structure and ground state", "method": {"name": "optB86b-vdW", "program": "VASP 6.6.1", "in_general": "The crystal is relaxed with density functional theory in VASP, a plane-wave PAW code, using optB86b-vdW, a nonlocal van der Waals functional, with spin. DFT starts from a learned potential's guess (PET-MAD or PET-OMat) where that lies near the starting structure, and from the starting structure too where the guess goes far. A few collinear magnetic orders are tried wherever a moment survives, and the relaxation keeps the starting symmetry unless such an order lowers it. All this is at 0 K, for perfectly ordered crystals, without zero-point energy, spin–orbit coupling or a Hubbard U. VASP gives the energies, forces and stresses, and our own optimiser moves the atoms and the cell, with the stress corrected for the finite cutoff.", "caveats": ["Spin–orbit coupling, which is left out, may narrow this gap. In our tests on 266 insulators with bismuth, pooled over methods from PBE and r²SCAN to hybrids and G₀W₀, it took 0.45 eV off the gap in the median, and up to 1.7."]}, "structure": {"cell": {"a": 8.226, "c": 9.953}, "sites": [["Cs", "1a", 0, 0, 0], ["Cs", "2d", "1/3", "2/3", 0.3135], ["Bi", "2d", "1/3", "2/3", 0.8343], ["I", "6i", 0.1621, 0.8379, 0.6685], ["Cl", "3e", 0.5, 0, 0]], "relaxed_in": "optB86b-vdW", "starting_structure": "a calculated one, made by putting other elements into a structure from the Materials Project or the Crystallography Open Database and relaxing it with the learned potential PET-OMat", "before_relaxation": {"space_group": "P-3m1", "cell": {"a": 8.418, "c": 10.367}, "sites": [["Cs", "1a", 0, 0, 0], ["Cs", "2d", "1/3", "2/3", 0.3162], ["Bi", "2d", "1/3", "2/3", 0.8423], ["I", "6i", 0.1659, 0.8341, 0.679], ["Cl", "3e", 0.5, 0, 0]]}}, "values": {"volume_Å3_per_atom": 41.66, "density_g_per_cm3": 4.8, "formation_energy_eV_per_atom": -1.218, "band_gap_eV": 1.91, "least_direct_gap_eV": 1.95, "magnetic_order": "none"}, "notes_on_the_results": {"notes": ["Relaxed Cs₃Bi₂I₆Cl₃: space group P-3m1, 14 atoms in the primitive cell, 41.66 Å³ per atom, 4.80 g/cm³", "Neighbours: Cs1 has 6 I at 4.03 Å and 6 Cl at 4.11 Å [CsI₆Cl₆ cuboctahedron]. Cs2 has 3 Cl at 3.92 Å and 9 I (6 at 4.12 and 3 at 4.29 Å) [CsCl₃I₉ cuboctahedron]. Bi has 3 Cl at 2.89 Å and 3 I at 2.95 Å. I has 1 Bi at 2.95 Å and 4 Cs (1 at 4.03, 2 at 4.12 and 1 at 4.29 Å). Cl has 2 Bi at 2.89 Å (180° apart) and 4 Cs (2 at 3.92 and 2 at 4.11 Å).", "Formation energy: −1.218 eV per atom, from bcc Cs (space group Im-3m), rhombohedral Bi (space group R-3m), solid I₂ (space group Cmce) and Cl₂ molecules.", "Magnetism: no moments survive from a start with parallel spins.", "Band gap (optB86b-vdW): 1.91 eV, indirect, from A to Γ. The least direct gap is 1.95 eV, at Γ. Spin–orbit coupling, which is left out, may narrow this gap. In our tests on 266 insulators with bismuth, pooled over methods from PBE and r²SCAN to hybrids and G₀W₀, it took 0.45 eV off the gap in the median, and up to 1.7."]}, "run_times": {"this_calculation": ["The learned potential PET-MAD, first guess at the structure, which DFT may not use (14 atoms): 13 s on 4 vCPUs (Intel Xeon).", "VASP, optB86b-vdW single point (14 atoms, 9 k-points, spin-polarised, light settings): 74 s on 16 vCPUs (Intel Xeon).", "The learned potential PET-OMat, finite-difference Hessian to precondition DFT's relaxation, 2 runs (14 atoms): 7 to 11 s each on 4 vCPUs (AMD EPYC).", "VASP, optB86b-vdW relaxation, 2 runs (14 atoms): 4.2 min (9 k-points, 4 steps) and 5.6 min (36 k-points, 3 steps) on 16 vCPUs.", "VASP, optB86b-vdW single point with band energies (14 atoms, 18 k-points, bands at 104 k-points): 9.8 min on 16 vCPUs (AMD EPYC).", "Together these used 5.6 vCPU-hours."]}}